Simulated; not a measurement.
{"formula": "ZrC0.233N0.767", "space_group": "Fm-3m", "property": "random alloy", "of": {"alloy": "ZrC1-xNx", "x": 0.767}, "method": {"name": "r²SCAN on a special quasirandom cell of 60 atoms, at 0 K and without the entropy of mixing", "program": "The DFT code, and icet 4.0 for the arrangement", "known_error": "We have no test on such alloys, and in our tests on eight alloys of two metals, the mixing energy missed the measured or fitted one by 17 meV per atom on average, and by 48 in Cu–Au."}, "notes": ["Neither end member was found to have moments, and the cell was calculated without spin.", "The distances are means over each shared site's 6 nearest atoms.", "The formation energy is relative to ω-Zr (lower in r²SCAN than its usual form), graphite and N₂ molecules."], "values": {"mixing_energy_meV_per_atom": -32.8, "interaction_parameter_eV_per_shared_site": -0.366, "formation_energy_eV_per_atom": -1.751, "density_g_per_cm3": 7.07, "volume_Å3_per_atom": 12.3, "volume_above_vegards_law_percent": 0.1, "mean_nearest_neighbour_distances_Å": {"Zr–C": 2.3, "Zr–N": 2.31}}, "structure": {"cell": {"a": 4.616}, "sites": [["Zr", "4a", 0, 0, 0], [{"C": 0.233, "N": 0.767}, "4b", 0.5, 0.5, 0.5]], "relaxed_in": "r²SCAN", "starting_structure": "one between the relaxed ZrC and ZrN, both begun in the structure of ZrC, which is a measured one from the Crystallography Open Database"}, "ground_state": {"method": "r²SCAN", "program": "dft", "energy_above_hull_meV_per_atom": 7}, "notes_on_the_results": {"notes": ["Among measured and predicted phases the hull is of Zr3CN2 (Immm) and ZrN (P6_3/mmc), and lies 40 meV per atom below the end members in this structure, from which the mixing energy is taken.", "The mixing energy takes the end members on the cell's own k-points, and would be −32.9 meV per atom with them on their usual meshes. In our tests on small cells of metals, the k-points left errors of up to 4 meV per atom in the mixing energy.", "The structure is the supercell's average, in ZrC's symmetry, and the atoms lie up to 0.04 Å from its sites. A learned potential took the relaxation's first steps, and DFT finished it.", "The ZrN on the hull lies 16 meV per atom below a measured form, which is in space group Fm-3m (COD 1538058)."]}, "run_times": {"this_property": ["r²SCAN single point, 10 runs (2 atoms): from 2 s (2,000 k-points, spin-polarised, light settings) to 18 s (4,500 k-points) on 4 vCPUs, summing to 61 s.", "r²SCAN single point (60 atoms, 150 k-points): 4.7 min on 16 vCPUs (AMD EPYC).", "r²SCAN relaxation, 4 runs (2 atoms): from 6 s (20×20×20 k-mesh, 4 steps) to 9 s (20×20×20 k-mesh, 5 steps) on 4 vCPUs, summing to 30 s.", "r²SCAN relaxation (60 atoms, 4×4×4 k-mesh, 5 steps): 2.1 min on 16 vCPUs (AMD EPYC).", "r²SCAN single point with band energies, 2 runs (2 atoms, 12×12×12 k-mesh, bands at 256 k-points): 3 to 6 s each on 4 vCPUs (AMD EPYC).", "The learned potential PET-MAD, first guess at the structure, which DFT may not use (2 atoms): 10 s on 4 vCPUs (AMD EPYC).", "The learned potential PET-MAD, relaxations of the shaken end members, with the choice of their supercell (60 atoms): 30 s on 4 vCPUs (Intel Xeon).", "icet and the learned potential PET-MAD, search for a special quasirandom structure, and its relaxation to start DFT from (60 atoms): 17 s on 4 vCPUs (Intel Xeon).", "Together these used 2.0 vCPU-hours.", "Its runs, timed or not, include those on its pure end members."]}}